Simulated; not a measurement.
{"formula": "Ca8Ag2Au", "space_group": "C2/m", "property": "electric field gradients and quadrupole couplings", "method": {"name": "r²SCAN", "program": "dft", "known_error": "These runs use's own PAW data, which differ from the ground state's."}, "notes": ["The gradients are for atoms at rest. Vzz is the tensor's principal value of largest size. A coupling is the size of eQVzz/h, for the isotope's tabulated quadrupole moment Q (Stone, IAEA, INDC(NDS)-0833, 2021). A site's number counts its element's sites in the structure's order.", "Spin–orbit coupling is left out, which can move the gradients at and beside Au. In our tests it moved some heavy elements' by next to nothing, and Bi's in Bi₂Se₃ by over half."], "caution": "Some of these results are doubtful; see the notes after them.", "structure": {"cell": {"a": 19.044, "b": 4.153, "c": 9.627, "beta": 97.54}, "sites": [["Ca", "4i", 0.0979, 0, 0.5556], ["Ca", "4i", 0.1576, 0, 0.9857], ["Ca", "4i", 0.2884, 0, 0.6688], ["Ca", "4i", 0.5065, 0, 0.2113], ["Ag", "4i", 0.318, 0, 0.2465], ["Au", "2a", 0, 0, 0]], "relaxed_in": "r²SCAN", "starting_structure": "a calculated one from the Alexandria database"}, "values": {"sites": {"Ca1": {"Vzz_1e21_V_per_m2": 1.82, "asymmetry": 0.13, "isotope": "43Ca", "quadrupole_coupling_size_MHz": 1.8, "highest_NQR_line_MHz": 0.385}, "Ca2": {"Vzz_1e21_V_per_m2": -1.05, "asymmetry": 0.56, "isotope": "43Ca", "quadrupole_coupling_size_MHz": 1.04, "highest_NQR_line_MHz": 0.215}, "Ca3": {"Vzz_1e21_V_per_m2": 1.13, "asymmetry": 0.32, "isotope": "43Ca", "quadrupole_coupling_size_MHz": 1.12, "highest_NQR_line_MHz": 0.237}, "Ca4": {"Vzz_1e21_V_per_m2": 1.32, "asymmetry": 0.31, "isotope": "43Ca", "quadrupole_coupling_size_MHz": 1.3, "highest_NQR_line_MHz": 0.276}, "Ag": {"Vzz_1e21_V_per_m2": 4.26, "asymmetry": 0.35}, "Au": {"Vzz_1e21_V_per_m2": -7.79, "asymmetry": 0.74, "Vzz_axis": "along a (towards a neighbouring Ca)", "isotope": "197Au", "quadrupole_coupling_size_MHz": 103, "highest_NQR_line_MHz": 56.0}}}, "ground_state": {"method": "r²SCAN", "program": "dft", "energy_above_hull_meV_per_atom": 55, "magnetic_order": "none"}, "notes_on_the_results": {"notes": ["By Löwdin's projections in the DFT code, Au's d orbitals hold 9.68 electrons, and dxy + dx²−y² − (dxz + dyz)/2 − dz² is −0.01, with z along the axis of Vzz. These counts move charge from anions to cations, so they compare only between sites with like neighbours, and to about 0.03 electron. A positive imbalance makes Vzz more positive, but uneven p orbitals, which aren't counted, often outweigh it.", "The gradient at Au is less sure than the known error says. Those of linear gold(I) were 11 to 38% too small, and those of square-planar gold(III) up to 1.9 mm/s off, most of all where the measured one is near zero.", "At Ca1, Ca2, Ca3, Ca4 and Ag, a coarser mesh of k-points may change the gradient by up to a quarter, or by 0.04 × 10²¹ V/m² where it is small."]}, "run_times": {"this_property": ["r²SCAN single point with electric field gradients (11 atoms, 576 k-points): 2.4 min on 4 vCPUs (Intel Xeon).", "r²SCAN single point with electric field gradients on a coarser k-mesh as a check (11 atoms, 240 k-points): 68 s on 4 vCPUs (Intel Xeon).", "r²SCAN single point (11 atoms, 240 k-points): 20 s on 16 vCPUs (AMD EPYC).", "Together these used 19 vCPU-minutes."]}}